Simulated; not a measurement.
{"material": "amorphous Si₉₀N₁₀ at 2.432 g/cm³", "nominal_atomic_percent": {"N": 10.0, "Si": 90.0}, "how_its_cells_were_made": "Learned potentials (NEPs) cooled 6 melts of about 100 atoms (starting temperature 2500 to 2800 K) at 4.7 to 20 K/ps, at the stated density. Of several coolings of each, the amorphous one of lowest energy was annealed by the learned potential PET-MAD. The amorphous ones were 4 from NEP89 and 2 from the NEP fitted to PBEsol. VASP, in r²SCAN+rVV10 without spin, then relaxed each glass's atoms at 0 K. Springs hindered gas molecules from forming while it was hot. The density is an input. So fast a quench leaves far more dangling bonds than a real film has, and the composition may really crystallise or unmix.", "cell": "Number 1 of 6. One cell's values scatter about the glass's.", "atoms_in_the_cell": {"N": 10, "Si": 90}, "structure": {"method": "A learned potential's quench, last relaxed in r²SCAN+rVV10 by our DFT code.", "cubic_cell_side_angstrom": 12.213, "positions_angstrom": {"N": [[11.66, 0.45, 0.62], [4.25, 0.79, 11.9], [6.89, 1.47, 0.5], [9.74, 2.33, 12.04], [5.88, 5.7, 10.39], [4.97, 3.22, 11.15], [1.42, 2.81, 5.84], [7.32, 8.53, 4.68], [5.7, 4.7, 1.15], [7.56, 3.81, 11.65]], "Si": [[1.56, 10.64, 9.86], [0.92, 11.9, 4.45], [3.73, 5.02, 4.11], [4.77, 11.48, 0.32], [6.55, 6.66, 7.37], [6.56, 9.33, 3.28], [8.57, 9.46, 5.47], [3.79, 10.89, 7.45], [8.31, 9.24, 0.1], [5.97, 4.47, 11.65], [0.64, 9.61, 7.97], [3.27, 3.43, 10.78], [7.58, 6.29, 10.26], [7.77, 11.43, 9.17], [3.21, 7.43, 9.45], [1.59, 5.87, 3.83], [1.92, 0.68, 9.41], [5.15, 9.7, 11.13], [11.12, 7.14, 5.82], [2.84, 9.19, 4.28], [2.63, 1.32, 11.49], [7.3, 1.94, 4.56], [8.78, 0.41, 5.4], [11.7, 10.93, 0.92], [7.97, 10.61, 1.98], [11.97, 4.74, 2.92], [10.02, 5.98, 0.43], [8.18, 2.62, 0.56], [0.09, 1.76, 5.27], [5.95, 8.14, 5.76], [11.37, 8.21, 3.67], [3.3, 4.1, 8.46], [11.31, 7.41, 11.34], [1.38, 10.17, 12.13], [8.43, 4.19, 10.13], [7.98, 6.96, 0.22], [4.48, 2.71, 6.96], [3.06, 2.96, 5.14], [9.98, 11.41, 10.06], [4.23, 4.19, 1.95], [9.82, 8.61, 7.21], [3.69, 2.03, 3.04], [2.86, 6.91, 11.76], [3.61, 9.7, 9.45], [1.3, 7.94, 2.82], [7.22, 9.49, 10.23], [2.65, 4.74, 0.38], [10.72, 3.29, 4.23], [8.17, 5.41, 3.53], [5.3, 7.64, 2.46], [1.07, 6.24, 6.11], [4.22, 7.3, 4.5], [6.51, 0.13, 1.56], [0.65, 3.71, 0.97], [1.21, 4.1, 7.07], [5.54, 0.73, 3.57], [10.09, 5.01, 5.92], [10.25, 2.22, 8.32], [10.75, 0.65, 6.68], [11.51, 10.55, 3.25], [8.03, 7.9, 8.69], [11.99, 5.97, 9.5], [4.13, 0.81, 8.25], [0.26, 4.03, 10.82], [10.82, 10.72, 7.91], [6.33, 0.99, 9.39], [1.26, 7.31, 8.17], [11.18, 4.34, 7.86], [6.78, 3.17, 6.49], [10.25, 6.36, 2.71], [10.43, 9.65, 11.57], [7.87, 2.58, 8.52], [1.01, 7.95, 0.39], [7.74, 5.22, 5.89], [5.57, 10.37, 6.24], [9.36, 10.98, 3.84], [8.62, 3.15, 2.98], [0.94, 1.33, 0.97], [4.84, 10.72, 4.08], [10.28, 3.93, 11.43], [4.19, 8.44, 0.66], [10.77, 1.04, 11.47], [4.88, 5.89, 8.94], [7.65, 11.17, 6.84], [3.08, 10.49, 1.44], [6.67, 5.97, 1.85], [2.23, 0.22, 2.59], [5.65, 1.68, 11.45], [1.9, 10.42, 6.1], [12.12, 1.95, 9.81]]}}, "density": {"method": "It's an input.", "g_per_cm3": 2.43}, "pressure": {"method": "The static pressure at that density, in r²SCAN+rVV10 by our DFT code.", "known_error": "It was within 1.5 GPa of VASP's in 19 films. It depends on the quench, and isn't a prediction of a deposited film's stress.", "gpa": 1.8}, "thermal_conductivity": {"method": "Calculated by the harmonic theory of Allen and Feldman, in r²SCAN+rVV10 without spin, by our plane-wave PAW DFT code. That relaxed the cell's atoms again at its volume, to 0.003 eV/Å, and found its force constants by perturbation theory, at 500 eV and the k-point (¼, ¼, ¼). They were interpolated to 4×4×4 wavevectors, with the long-ranged forces of the Born charges. A mode's diffusivity sums its couplings to the others by the heat flux, and we gave that sum's delta function a Gaussian's standard deviation of 1.2 meV, which is four spacings of the lower half of the modes. The modes have Bose–Einstein statistics, and the structure is frozen at every temperature. Anharmonicity, the long free paths of sound waves, any electrons' heat and a film's interfaces are left out.", "known_error": "It failed its check, and can read far too low. For 17 films of silicon nitride, silicon and carbon at room temperature, it gave a median 0.7 of the measured value, and 0.4 to 1.0 for eight in ten. It told them apart no better than one constant does. Hydrogenated silicon came out at a third of the measured value, and a bulk diamond-like carbon at under a tenth. Three carbon films read 0.8 to 1.5 at room temperature, and 0.4 to 0.9 at 100 K.", "cautions": ["Some of these results are doubtful; see the notes after them."], "at_300_k_w_per_m_k": 0.819, "along_x_y_and_z_at_300_k_w_per_m_k": [0.771, 0.856, 0.828], "by_temperature_w_per_m_k": {"100 K": 0.477, "150 K": 0.637, "200 K": 0.729, "250 K": 0.784, "300 K": 0.819, "400 K": 0.857, "500 K": 0.876, "600 K": 0.887}, "notes_on_the_results": {"cautions": ["In this cell, halving or doubling the Gaussian changes the value at 300 K by 14%.", "In this cell, halving or doubling the Gaussian changes the value at 100 K by 21%."]}}, "dielectric_response": {"method": "Perturbation theory in r²SCAN+rVV10 by our DFT code, on a shifted 2×2×2 mesh, with the ions' part from the harmonic modes at Γ. One soft mode can dominate that part in a cell.", "known_error": "These weren't checked against measurements, and defect levels in a quenched cell's gap can inflate them. In 16 cells the electronic constant was a median 7% above that of a method in VASP, and the static one 11%.", "electronic_dielectric_constant": 15.2, "static_dielectric_constant": 16.3, "mean_born_charges_e": {"N": -3.56, "Si": 0.4}}, "run_times": ["r²SCAN+rVV10 relaxation, perturbation theory with a field and Allen–Feldman sums in our DFT code (100 atoms): 923 s on 16 vCPUs (AMD EPYC)."]}